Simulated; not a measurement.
{"formula": "BaSr2Ag", "space_group": "Pnma", "property": "Bader charges", "method": {"name": "r²SCAN, with Bader's analysis of the density", "program": "our DFT code", "known_error": "In our tests on over 100 crystals, our DFT code's and VASP's mean charges of an element differed by 0.01 e in the median, and by about 0.3 e at most, in perchlorates, where our DFT code's match a calculation with all the electrons."}, "notes": ["A Bader charge is not an oxidation state: in a salt it's usually smaller, and in an alloy it also counts how the atoms share the space.", "Our own script averages the atoms' charges, and gives any maximum of the density on a bond between two like atoms of a non-metal or metalloid to those atoms.", "Electrons between the atoms, as in an electride, count as an atom's unless the density has a maximum there.", "The remaining notes are on the crystal's structure and ground state.", "r²SCAN can give a metal moments that are too large, or that the real one lacks, and can choose the wrong order."], "structure": {"cell": {"a": 8.585, "b": 11.289, "c": 7.515}, "sites": [["Ba", "4c", 0.036, 0.25, 0.1415], ["Sr", "8d", 0.173, 0.0682, 0.6633], ["Ag", "4c", 0.3819, 0.25, 0.9271]], "relaxed_in": "r²SCAN", "starting_structure": "a calculated one from the Alexandria database"}, "values": {"mean_charges_e": {"Ba": 0.76, "Sr": 0.73, "Ag": -2.22}, "mean_basin_volumes_Å3": {"Ba": 43.5, "Sr": 38.8, "Ag": 61.0}}, "ground_state": {"method": "r²SCAN", "program": "our DFT code", "energy_above_hull_meV_per_atom": 18, "magnetic_order": "ferromagnetic"}, "run_times": {"this_property": ["Our DFT code, r²SCAN single point with Bader charges (16 atoms, 120 k-points, spin-polarised): 94 s on 16 vCPUs (AMD EPYC)."]}}